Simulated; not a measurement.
{"formula": "Nd2CoPtO6", "space_group": "P2_1/c", "property": "magnetic ordering temperature, exchange couplings and magnons", "method": {"name": "r²SCAN+U (U = 2.3 eV on Co) fit to collinear orders' energies, with a classical Monte Carlo", "program": "Our DFT code and UppASD 6.0.2", "known_error": "On oxides and fluorides with a U it was mostly too low, and came within a quarter of the measured ordering temperature for 7 of 9 in our first test but only 1 of 11 in a second, where it gave 0.1 to 2 times the measured one, and it was far too high for a ferromagnetic iodide."}, "notes": ["These values belong to the calculated collinear order, which may well not be the real one, and another order would have others.", "The couplings are from the energies of collinear orders, with the relaxed crystal held. 17 runs were made, in cells of up to 40 atoms. The k-meshes have 18 to 36 points.", "The model leaves out anisotropy, which can hold a collinear order against a small gain.", "The Curie–Weiss temperature is much rougher than an ordering temperature, and can have the wrong sign where couplings compete.", "A coupling's neighbours are the number of such pairs that an atom of its first site has, on average.", "With the same couplings, quantum spins S would have mean-field and Curie–Weiss temperatures (S + 1)/S times as large as these classical ones.", "With a U the couplings and magnons may still be too strong. Classical spins order too low, which can hide that in the temperature.", "The values leave out spin–orbit coupling.", "The remaining notes are on the crystal's structure and ground state.", "Nd is calculated as trivalent, with its 4f electrons held in the core, so their moment and levels are left out. Its PAW file is pslibrary's, regenerated with an added f projector that was set by agreement with VASP.", "VASP's runs for spin–orbit coupling didn't start from the ground state's filling of the orbitals, and with a U they may have ended in others.", "In our tests on oxides, the gap in r²SCAN with a U missed measured ones by 0.5 eV on average, and was about as often too wide as too narrow.", "The ground state's values with spin–orbit coupling are our DFT code's without it, plus the changes that VASP finds in r²SCAN+U, since our DFT code can't add it with our PAW files that hold 4f electrons in the core.", "r²SCAN+U can choose the wrong magnetic order, or give one to a crystal that really has none."], "caution": "Some of these results are doubtful; see the notes after them.", "values": {"neel_temperature_without_4f_moments_K": null, "mean_field_temperature_without_4f_moments_K": null, "curie_weiss_temperature_without_4f_moments_K": 2.1, "model_keeps_the_order": false, "magnon_bandwidth_meV": null, "mean_spins_with_what_they_induce_μB": {"Co": 3.0}, "chief_couplings": [{"pair": "Co–Co", "distance_Å": 5.44, "neighbours": 2, "spins": "opposed", "J_meV": -0.05}, {"pair": "Co–Co", "distance_Å": 5.57, "neighbours": 4, "spins": "parallel", "J_meV": 0.33}, {"pair": "Co–Co", "distance_Å": 5.57, "neighbours": 4, "spins": "opposed", "J_meV": 0.12}, {"pair": "Co–Co", "distance_Å": 7.8, "neighbours": 2, "spins": "opposed", "J_meV": 0.17}, {"pair": "Co–Co", "distance_Å": 7.95, "neighbours": 2, "spins": "opposed", "J_meV": -0.74}]}, "structure": {"cell": {"a": 5.44, "b": 5.801, "c": 9.505, "beta": 124.87}, "sites": [["Nd", "4e", 0.2695, 0.067, 0.7501], ["Co", "2a", 0, 0, 0], ["Pt", "2d", 0.5, 0, 0.5], ["O", "4e", 0.151, 0.0314, 0.2511], ["O", "4e", 0.2469, 0.6953, 0.0498], ["O", "4e", 0.363, 0.2047, 0.0524]], "relaxed_in": "r²SCAN+U (U = 2.3 eV on Co)", "starting_structure": "a calculated one from the Open Quantum Materials Database"}, "ground_state": {"method": "r²SCAN+U", "program": "our DFT code", "energy_above_hull_meV_per_atom": 0, "magnetic_order_without_4f_moments": "antiferromagnetic"}, "notes_on_the_results": {"notes": ["Some of its fitted couplings may be false, so none of these values can be relied on.", "They are fitted to E = −Σ J e·e over pairs of unit vectors, so a positive J favours parallel spins. There are 6 couplings, out to 8.0 Å, which take in those of longer bonds. Of the couplings, 1 is too small to tell from none, and taken as none. The fit misses the energies by 0.01 meV per spin, where those energies span 2.5 meV per spin. The 4f spins of Nd are left out, since those electrons are held in the core. So these results are for the other spins alone. In the real crystal the 4f spins couple to those, which can change the order, its temperature and its magnons, most where the other spins' own couplings are weak.", "All of one atom's couplings add up to: Co +2.05 meV. In such a sum each counts as positive where it favours this order. In the model, parallel spins lie 0.75 meV per spin above this order, with the structure held.", "Cooled in UppASD, the model ends in a spiral or canted state, 0.14 meV per spin below this order. That gain is 12.1% of the cooled state's energy. In that state the Co–Co pairs at 5.57 Å that are parallel in this order have a mean cosine of +0.62, and the Co–Co pairs at 7.80 Å that are opposed in this order have a mean cosine of +0.62.", "In a classical Monte Carlo (UppASD) the cooled state orders at 5.3 K, against 8.9 K in mean field. Since that state isn't the collinear order that was calculated, neither of its temperatures is given as a value.", "The fit has strong couplings of opposite signs at about 7.8 Å. They may stand in for a longer bond that it lacks, in which case its ordering temperature and magnons may be far off."]}, "run_times": {"this_property": ["Our DFT code, r²SCAN+U single point, 16 runs (spin-polarised): from 10 s (20 atoms, 36 k-points) to 50 s (40 atoms, 3×3×3 k-mesh) on 16 vCPUs (AMD EPYC), summing to 7.9 min.", "Our DFT code, r²SCAN+U single point (20 atoms, 36 k-points, spin-polarised): 32 s on 4 vCPUs (AMD EPYC).", "UppASD, classical Heisenberg Monte Carlo temperature scan with the model's ground state (4 spins and 28 couplings per cell, supercells of some thousands of spins): 27 s on 16 vCPUs (AMD EPYC).", "Together these used 2.3 vCPU-hours."]}}